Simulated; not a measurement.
{"formula": "CrO2", "space_group": "P4_2/mnm", "property": "sound speeds, the Debye temperature, and rough estimates of the thermal conductivity", "method": {"name": "Christoffel's equation for sound, starting from the crystal as relaxed in BEEF-vdW", "program": "VASP 6.6.1", "run_in": "BEEF-vdW", "by_quantity": ["Debye temperature, longitudinal speed of sound, transverse speed of sound: BEEF-vdW, from the elastic constants"], "in_general": "The elastic constants, from strained cells in the ground state's own method, give the speeds and the Debye temperature. Cahill's model gives the conductivity of a glass, and Slack's formula a rough one for the crystal, with no scattering calculated and the anharmonicity guessed from Poisson's ratio. In our test on 51 measured crystals, with r²SCAN's elastic constants, Slack's was typically off by a factor of 2.6, either way. The ground state's own program gives the stresses. Our own scripts fit the elastic constants to them, and apply the published formulas.", "caveats": ["The ground state's runs didn't search the filling of the open d or f shell, so a state of lower energy, perhaps with a gap, may have been missed."]}, "structure": {"cell": {"a": 4.462, "c": 2.941}, "sites": [["Cr", "2a", 0, 0, 0], ["O", "4f", 0.3036, 0.3036, 0]], "relaxed_in": "BEEF-vdW", "starting_structure": "a measured one from the Crystallography Open Database"}, "values": {"longitudinal_sound_speed_of_a_polycrystal_in_km/s": 8.79, "shear_sound_speed_of_a_polycrystal_in_km/s": 4.88, "Debye_mean_of_the_sound_speeds_in_km/s": 5.33, "highest_sound_speed_in_any_direction_in_km/s": 9.67, "lowest_sound_speed_in_any_direction_in_km/s": 3.1, "acoustic_impedance_of_a_polycrystal_in_MRayl": 41.8, "Debye_temperature_from_the_elastic_constants_in_K": 743, "least_lattice_thermal_conductivity_at_300_K_by_Cahill's_model_in_W/(m_K)": 1.57, "lattice_thermal_conductivity_at_300_K_by_Slack's_formula_in_W/(m_K)": null}, "notes_on_the_results": {"notes": ["Sound, from the elastic constants by VASP's BEEF-vdW: in a polycrystal 8.79 km/s lengthwise and 4.88 in shear, from a bulk modulus of 217 GPa, a shear modulus of 113 GPa and a density of 4.76 g/cm³. Its acoustic impedance is 41.8 MRayl.", "The three waves' speeds in km/s are 7.65, 6.63 and 5.16 along a; 9.67, 5.16 and 5.16 along c. Over all directions they range from 3.10 to 9.67.", "Debye temperature: 743 K, from a mean speed of 5.33 km/s, which is over the single crystal's directions and weights the slowest waves most.", "Cahill's model gives 1.57 W/(m K) at 300 K for the conductivity that its lattice would have as a glass, which is roughly the least that it could have.", "In BEEF-vdW it is a metal, whose electrons carry and scatter heat, so Slack's estimate is left out."]}, "run_times": {"this_calculation": ["The learned potential PET-OMat, finite-difference Hessian to precondition DFT's relaxation, 5 runs (6 atoms): 10 to 11 s each on 4 vCPUs (AMD EPYC), summing to 52 s.", "VASP, BEEF-vdW relaxation in a fixed cell for the elastic constants, 5 runs (6 atoms, 5,175 k-points, spin-polarised): from 7.3 min (2 steps) to 50 min (3 steps) on 16 vCPUs, summing to 2.2 h.", "Together these used 35 vCPU-hours."]}}